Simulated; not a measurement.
{"formula": "La4IrTeSe2", "space_group": "P2/m", "property": "electric field gradients and quadrupole couplings", "method": {"name": "r²SCAN+rVV10", "program": "dft", "known_error": "These runs use's own PAW data, which differ from the ground state's."}, "notes": ["The gradients are for atoms at rest. Vzz is the tensor's principal value of largest size. A coupling is the size of eQVzz/h, for the isotope's tabulated quadrupole moment Q (Stone, IAEA, INDC(NDS)-0833, 2021). A site's number counts its element's sites in the structure's order.", "Spin–orbit coupling is left out, which can move the gradients at and beside Ir and Te. In our tests it moved some heavy elements' by next to nothing, and Bi's in Bi₂Se₃ by over half."], "caution": "Some of these results are doubtful; see the notes after them.", "structure": {"cell": {"a": 7.63, "b": 4.264, "c": 7.756, "beta": 109.77}, "sites": [["La", "2m", 0.2629, 0, 0.7618], ["La", "2n", 0.2194, 0.5, 0.2112], ["Ir", "1a", 0, 0, 0], ["Te", "1f", 0, 0.5, 0.5], ["Se", "1e", 0.5, 0.5, 0], ["Se", "1g", 0.5, 0, 0.5]], "relaxed_in": "r²SCAN+rVV10", "starting_structure": "a calculated one from the Alexandria database"}, "values": {"sites": {"La1": {"Vzz_1e21_V_per_m2": -4.0, "asymmetry": 0.24, "isotope": "139La", "quadrupole_coupling_size_MHz": 19.9, "highest_NQR_line_MHz": 4.24}, "La2": {"Vzz_1e21_V_per_m2": -5.21, "asymmetry": 0.07, "isotope": "139La", "quadrupole_coupling_size_MHz": 25.9, "highest_NQR_line_MHz": 5.55}, "Ir": {"Vzz_1e21_V_per_m2": -54.5, "asymmetry": 0.22, "Vzz_axis": "towards a neighbouring La", "isotope": "191Ir", "quadrupole_coupling_size_MHz": 1076, "highest_NQR_line_MHz": 542}, "Te": {"Vzz_1e21_V_per_m2": 2.39, "asymmetry": 0.58}, "Se1": {"Vzz_1e21_V_per_m2": 2.33, "asymmetry": 0.33}, "Se2": {"Vzz_1e21_V_per_m2": 2.65, "asymmetry": 0.18}}}, "ground_state": {"method": "r²SCAN+rVV10", "program": "dft", "energy_above_hull_meV_per_atom": 53, "magnetic_order": "none"}, "notes_on_the_results": {"notes": ["By Löwdin's projections in the DFT code, Ir's d orbitals hold 8.11 electrons, and dxy + dx²−y² − (dxz + dyz)/2 − dz² is +0.02, with z along the axis of Vzz. These counts move charge from anions to cations, so they compare only between sites with like neighbours, and to about 0.03 electron. A positive imbalance makes Vzz more positive, but uneven p orbitals, which aren't counted, often outweigh it.", "The gradient at Ir is less sure than the known error says.", "At La1, La2, Te, Se1 and Se2, a coarser mesh of k-points may change the gradient by up to a quarter, or by 0.04 × 10²¹ V/m² where it is small."]}, "run_times": {"this_property": ["r²SCAN+rVV10 single point with electric field gradients (8 atoms, 1,760 k-points): 3.5 min on 16 vCPUs (Intel Xeon).", "r²SCAN+rVV10 single point with electric field gradients on a coarser k-mesh as a check (8 atoms, 768 k-points): 2.4 min on 4 vCPUs (Intel Xeon).", "r²SCAN+rVV10 single point (8 atoms, 384 k-points): 21 s on 16 vCPUs (AMD EPYC).", "Together these used 72 vCPU-minutes."]}}